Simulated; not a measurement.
{"formula": "BaAu2SnS4", "space_group": "C222_1", "property": "point defect", "of": {"defect": "Yb on Ba's site"}, "method": {"name": "r²SCAN+rVV10 supercell at one k-point, searched from several starting structures in PBEsol, corrected for its size, and set against HSE06's band edges", "program": "VASP 6.6.1, with our DFT code for the band edges and the permittivity, and pydefect 0.10.1 for the correction", "known_error": "Levels of a 4f shell weren't checked against measurement, but in r²SCAN Eu's lay 1.1 and 2.9 eV nearer the valence band, in two crystals, than an empirical model of spectra puts them; formation energies were 0.5 eV off for Schottky and Frenkel pairs, nearly all in halides, and a like calculation of neutral oxygen vacancies was 0.8 eV off."}, "notes": ["Charges from +2 to −2 were calculated, in a supercell of 48 atoms whose images lie 11.0 Å apart. There, at one mean-value k-point, away from Γ, VASP relaxed 16 defect structures with PBEsol, and then, with r²SCAN+rVV10, the best at each charge that the defect held. A relaxation stops, often at its first step in the second functional, once it is predicted to gain under 4 meV more in the first or 8 meV in the second, and that gain is counted. One that runs out of steps may have up to 50 meV left. The size correction (after Kumagai and Oba) uses a static permittivity of 9.9 to 13.0 by axis.", "An electron that might trap itself beside it wasn't sought. Only the nearest neighbours are listed, so longer bonds may be left out."], "caution": "Some of these results are doubtful; see the notes after them.", "structure": {"cell": {"a": 6.709, "b": 10.991, "c": 10.955}, "sites": [["Ba", "4b", 0, 0.2201, 0.25], ["Au", "8c", 0.003, 0.0932, 0.5971], ["Sn", "4a", 0.499, 0, 0], ["S", "8c", 0.2152, 0.3222, 0.0055], ["S", "8c", 0.2137, 0.4885, 0.3202]], "relaxed_in": "r²SCAN+rVV10", "starting_structure": "a calculated one from the Open Quantum Materials Database"}, "values": {"stable_charges": null, "transition_levels": null, "formation_energy_with_fermi_level_at_valence_band_top_eV": null, "formation_energy_with_fermi_level_in_mid_gap_eV": null}, "ground_state": {"method": "r²SCAN+rVV10", "program": "our DFT code", "energy_above_hull_meV_per_atom": 0, "magnetic_order": "none"}, "notes_on_the_results": {"notes": ["The band edges are HSE06's, by our DFT code, 1.5 eV apart. Aligned by the mean electrostatic potential, HSE06's valence-band top lies 0.28 eV below r²SCAN+rVV10's, and its conduction-band bottom 0.22 eV above r²SCAN+rVV10's, whose gap is 0.98 eV with the supercell's settings. These values leave out spin–orbit coupling, which narrows the ground state's gap by 0.08 eV. Unless it is said below, a deep level stays put while those edges move, so its depth changes by that edge's shift.", "The defect's levels aren't settled, since at a charge of +1 a run didn't finish or didn't settle, and at a charge of −2 the whole cell rearranged. Started from the same rearrangement, the perfect supercell gains nothing that matters in PBEsol, so the rearrangement is the defect's own, and reaches too far for this cell.", "The study goes on without counting those runs of the defect, so none of the numbers below is settled. That leaves no calculated state at a charge of −2, though one there may be stable. It may lie far lower, so any formation energy below may be far too high, and any charge beyond those that were calculated is a guess. As the Fermi level rises through the gap, the defect's charge goes from +1 to 0. (+1/0) lies 0.71 eV above the valence-band top and 0.76 eV below the conduction-band bottom: its hole traps itself on a single Yb (one with 8 S neighbours). That comes from the closed shell's own orbital, counted from the band edge, which avoids the self-interaction that spreads such a carrier. This level moves with that edge, so HSE06's shift is no part of its depth.", "At a charge of 0, it has 8 S at 2.94 to 3.45 Å and 2 Au at 3.84 Å, where Ba had 8 S at 3.24 to 3.42 Å and 2 Au at 3.83 Å. At a charge of +1 the defect has the trapped hole. 100% of its orbital is on one Yb. The Yb's 8 bonds to S, of 2.94 to 3.45 Å, change by between −0.07 and +0.08 Å.", "Formation energy, not settled: 0.71 eV with the Fermi level in mid-gap (0.00 eV at the valence-band top and 0.71 eV at the conduction-band bottom), under the conditions of growth that favour the defect most, with chemical potentials, counted from the elements at 0 K, of −5.11 eV for Yb and −5.21 eV for Ba, in equilibrium with elemental Au, solid AuS from our own calculations, solid SnS₂ from the Materials Project and solid Yb₅Sn₃S₁₂ (structure by analogy).", "At a charge of +1 the defect can capture an electron from the conduction-band bottom, which frees 0.76 eV. Its luminescence isn't settled, since its levels aren't, so these numbers are only for information. The atoms then move, by 2.0 amu^½ Å in mass-weighted distance, and give 0.62 eV to phonons, so the emission peaks at 0.15 eV. Of that relaxation, 0.08 eV is the correction for the cell's size, mostly for the ions' polarisation beyond it. The motion and its forces are only those within the cell. By the forces that set off that motion, the phonons' mean energy is 8 meV, and so the Huang–Rhys factor is 81. That makes the band 0.16 eV wide at half its height in the cold, and 0.42 eV at 300 K. The two states' parabolas cross 0.01 eV up, which is the classical barrier to capture without light. Any error in HSE06's gap passes into these energies.", "At a charge of +1 and −2 at least one starting structure didn't settle, or rearranged the whole cell, and is left out. Where Yb has a partly filled d or f shell, its levels are less sure, since r²SCAN misplaces such a shell. Spin–orbit coupling is left out, though it is strong in the f shell of Yb.", "These further numbers aren't settled. A state at a charge of −2 isn't counted, since the whole cell rearranged. If it is counted, then by r²SCAN+rVV10's own states, at +2, +1, 0, −1 and −2, without the trapped one, the uncounted state at a charge of −2 misses being stable by 0.47 eV.", "The remaining notes are on the crystal's structure and ground state.", "At its size, the gap in r²SCAN+rVV10 is typically 20 to 40% too narrow, by our tests, and can be under half the real one."]}, "run_times": {"this_property": ["Our DFT code, r²SCAN single point, 2 runs (16 atoms): 16 s (32 k-points) and 35 s (108 k-points) on 4 vCPUs (AMD EPYC).", "Our DFT code, r²SCAN single point with band energies (16 atoms, 32 k-points, bands at 54 k-points): 18 s on 16 vCPUs (AMD EPYC).", "Our DFT code, r²SCAN single point with band energies, 2 runs (16 atoms): 30 s (63 k-points, bands at 4 k-points) and 47 s (32 k-points, bands at 8 k-points) on 4 vCPUs.", "Our DFT code, HSE06 single point with band energies (16 atoms, 63 k-points, bands at 1 k-point): 1.9 min on 32 vCPUs (AMD EPYC).", "Our DFT code, r²SCAN DFPT Γ-point phonons, permittivity and Born charges with their ground state (16 atoms, 75 k-points, further k-points of its own for the field's response): 2.8 min on 16 vCPUs (AMD EPYC).", "pydefect, finite-size charge corrections, 18 runs: 2 to 5 s each on 4 vCPUs, summing to 49 s.", "Its runs, timed or not, include those on the perfect crystal, and any on an element, but not those behind its hull of competing phases."]}}